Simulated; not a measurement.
{"property": "migration barrier of a dopant or an impurity", "host": "BN", "host_structure": "zinc-blende", "guest": "Mo", "defect": "interstitial Mo", "charge": 2, "unpaired_electrons": 0, "choice_of_charge": "A rough first look in r²SCAN tried the charges +6, +5, +4, +3 and +2, and set aside +6 and +5, for which it had no lowest form that held its carriers. This one was taken as the lowest of the rest over part of the gap. It needn't be the stable one at a given Fermi level.", "definition": "The highest point of the lowest path that was found on which the guest can travel without end in at least one direction, counted from the defect's lowest form (a form is a relaxed local minimum), at a fixed charge and spin. As for diffusion in equilibrium, the path needn't pass through that form, though a guest that starts there has to get out of it first. The guest may take a host atom's site while that atom stays beside it (within 3.3 Å for the lowest form, unless the path has a lower one, and about 4.7 Å on the way, or 0.3 Å more in the larger cell). It leaves out the energy to form the defect, and any trapping at others.", "method": "Plane-wave PAW DFT in our DFT code, on the host's r²SCAN lattice, with the supercell fixed and all atoms free. Forms were relaxed from many starts and joined by climbing-image elastic bands, in r²SCAN at 420 eV, in 128 sites with one mean-value k-point. The search then went on from its low forms and hops in 432 sites with the Γ point. In all it took 129 relaxations and 111 bands in r²SCAN. r²SCAN's barrier is from single points on the deciding structures, at 520 eV with one mean-value k-point. HSE06's adds to each of those the change from r²SCAN to HSE06 in the 128-site cell, where both relaxed the forms and the bands. HSE06 had no search of its own. The barrier has no spin polarisation. Single points at 420 eV, with the searches' k-points, then tested the lowest form and the highest saddle against r²SCAN's triplet and, if that lay under 2.5 eV above, against a start with opposite spins. Warnings about magnetism can come from those. A charged cell has a uniform background, and no correction, which would nearly cancel in a barrier. There is no zero-point, thermal, spin–orbit or added dispersion term.", "known_errors": "Against measured barriers of interstitials, r²SCAN missed 13 in covalent semiconductors, mostly silicon, by 0.11 eV on average (at worst 0.75 too low); 5 of H, Li and He in TiO₂, SnO₂ and In₂O₃ by 0.42 eV on average (at worst 1.15 too low); and 10 loosely measured ones, most in nitrides, by 0.43 eV on average (at worst 1.15 too low). HSE06 did about as well. None was of a halogen or in HfO₂, ZrO₂ or Al₂O₃, and a measured barrier can include trapping or be along a harder direction. The search can miss a lower form or path. A second one, with other random starts and twice the effort, moved 3 of 97 barriers by over 0.1 eV. VASP, on the same structures, came within 0.02 eV of 18 r²SCAN barriers of closed-shell defects in hosts with a gap, on average, and 0.11 at worst.", "migration_barrier_eV": {"r2SCAN": 1.78, "HSE06": 1.79}, "r2SCAN_barrier_is_for_travel": "in all three dimensions", "directions": {"about": "These are r²SCAN's as relaxed, and those by extent count from form A. Directions and planes are in the conventional cell, and stand for their equivalents, which together may span more dimensions than one path does. All but the lowest had a lighter search, and so are upper bounds.", "r2SCAN_barriers_by_extent_of_travel_eV": {"in all three dimensions": 1.77}}, "path": {"about": "Structures and energies here are r²SCAN's as relaxed, before the final single points, and energies count from form A. A letter stands for all of a form's copies by symmetry, and a hop may be taken either way. Up to five of the lowest forms are listed, with those on the path. Other atoms than those named may lie well off their sites.", "forms": {"A": {"r2SCAN_energy_eV": 0.0, "is": "Mo between the sites. Nearest to the guest are 6 N at 1.87 to 2.13 Å and 4 B at 1.95 to 1.98 Å."}, "B": {"r2SCAN_energy_eV": 0.03, "is": "Mo between the sites. Nearest to the guest are 6 N at 1.93 to 2.09 Å and 4 B at 1.94 to 1.95 Å."}, "C": {"r2SCAN_energy_eV": 0.57, "is": "Mo on a site of B, with a displaced B atom 1.9 Å from it. Nearest to the guest are 3 N at 1.85 to 1.88 Å, 1 B at 1.93 Å and 1 N at 2.09 Å."}, "D": {"r2SCAN_energy_eV": 0.62, "is": "Mo 0.3 Å from a site of B, with a displaced B atom 1.9 Å from it. Nearest to the guest are 3 N at 1.83 to 1.88 Å, 1 B at 1.85 Å and 1 N at 2.13 Å."}, "E": {"r2SCAN_energy_eV": 0.78, "is": "Mo between the sites. Nearest to the guest are 4 B at 1.93 to 2.06 Å and 6 N at 1.99 to 2.06 Å."}}, "hops": [{"hop": 1, "between": ["A", "D"], "largest_moves": "B by 1.1 Å and Mo by 1.1 Å", "r2SCAN_energies_along_it_eV": [0.0, 0.54, 0.75, 0.8, 1.09, 1.77, 0.62], "is_the_highest": true, "its_moments_or_occupations_change_on_the_way": true}, {"hop": 2, "between": ["D", "C"], "largest_moves": "B by 0.9 Å and Mo by 0.6 Å", "r2SCAN_energies_along_it_eV": [0.62, 0.63, 1.21, 1.03, 0.57]}, {"hop": 3, "between": ["D", "D"], "largest_moves": "Mo by 0.7 Å and B by 0.6 Å", "r2SCAN_energies_along_it_eV": [0.62, 0.7, 0.71, 1.21, 0.63, 0.62]}, {"hop": 4, "between": ["A", "A"], "largest_moves": "B by 0.7 Å and B by 0.7 Å", "r2SCAN_energies_along_it_eV": [0.0, 0.39, 0.76, 0.32, 0.0]}], "a_sequence_of_hops_that_repeats": [1, 2, 2, 3, 1, 4], "at_the_highest_saddle": "Nearest to the guest are 3 N at 1.85 to 1.95 Å, 1 B at 1.90 Å, 3 B at 2.19 to 2.25 Å and 1 N at 2.30 Å."}, "r2SCAN_as_relaxed_by_sites_in_the_supercell_eV": {"128": 1.56, "432": 1.77, "128, for the larger cell's form and saddle": 1.48}, "structures": {"about": "The cells are the host's r²SCAN ones. The atoms are those within 4.5 Å of the guest, in Å from it, as r²SCAN relaxed them. The saddle needn't lie beside the lowest form.", "space_group": "F-43m (216)", "conventional_cell_ang": [[3.61, 0.0, 0.0], [0.0, 3.61, 0.0], [0.0, 0.0, 3.61]], "supercell_ang": [[0.0, 10.829, 10.829], [10.829, 0.0, 10.829], [10.829, 10.829, 0.0]], "lowest_form": ["Mo 0.00 0.00 0.00", "N 1.87 -0.02 0.02", "B -1.34 0.62 1.28", "B -1.34 -1.28 -0.62", "N 0.01 1.96 -0.18", "N 0.01 0.18 -1.96", "B 0.54 -1.34 1.34", "B 0.76 1.30 -1.30", "N -0.25 -0.21 2.08", "N -0.25 -2.08 0.21", "N -2.11 -0.19 0.19", "B 2.60 0.85 0.98", "B 2.60 -0.98 -0.85", "B 0.78 2.68 0.92", "B 0.78 -0.93 -2.68", "N 1.62 1.70 1.86", "N 1.62 -1.86 -1.70", "B 0.74 0.82 2.84", "B 0.74 -2.84 -0.82", "B -1.08 2.71 -0.90", "B -1.08 0.90 -2.71", "B -2.91 0.83 -0.83", "N -1.97 1.73 -1.73", "N 1.65 -1.96 1.96", "N 1.82 1.90 -1.90", "N -2.00 1.71 1.93", "N -2.00 -1.93 -1.71", "B -1.16 -1.09 2.93", "B -1.16 -2.93 1.09", "B -2.99 -1.08 1.08", "N -2.04 -1.96 1.96", "B 2.63 2.71 -0.85", "B 2.63 0.85 -2.71", "N 3.48 1.76 0.06", "N 3.48 -0.06 -1.76", "B 2.56 -0.98 2.82", "B 2.56 -2.82 0.98", "N 3.45 -0.09 1.90", "N 3.45 -1.90 0.09", "N 1.69 3.58 0.05", "N 1.69 -0.05 -3.58", "B 0.76 2.76 -2.76", "B -1.05 2.63 2.80", "B -1.05 -2.80 -2.63", "N -0.16 3.52 1.86", "N -0.16 -1.86 -3.52", "B -2.88 2.63 0.97", "B -2.88 -0.97 -2.63", "N -0.16 3.61 -1.80", "N -0.16 1.80 -3.61", "N -1.97 3.53 0.07", "N -1.97 -0.07 -3.53", "N 1.64 -0.09 3.70", "N 1.64 -3.71 0.09", "N -0.17 1.71 3.70", "N -0.17 -3.70 -1.71", "B 0.71 -2.88 2.87", "N -3.78 1.71 0.09", "N -3.78 -0.09 -1.71", "B -2.93 0.79 2.85", "B -2.93 -2.85 -0.79", "N -0.19 -1.95 3.76", "N -0.19 -3.76 1.94", "N -2.02 -0.11 3.75", "N -2.02 -3.75 0.11", "N -3.82 -0.11 1.93", "N -3.82 -1.93 0.11"], "highest_saddle": ["Mo 0.00 0.00 0.00", "N 1.54 0.70 -0.75", "N -0.74 0.74 1.54", "B 0.05 -1.79 0.65", "N -0.60 -1.73 -0.67", "B -1.48 -0.34 -1.57", "B -1.50 1.54 0.46", "B 0.48 1.53 -1.58", "N 1.36 -1.39 1.22", "N -2.30 0.51 -0.54", "N -0.49 2.35 -0.55", "N -0.49 0.53 -2.41", "B -1.47 -0.36 2.23", "B 0.37 1.48 2.23", "B 2.27 1.48 0.32", "B 2.27 -0.38 -1.53", "B -1.63 -2.30 0.27", "B 0.42 -2.35 -1.58", "N 1.29 2.33 1.24", "N -2.36 -1.30 1.23", "N 1.29 -1.30 -2.38", "B 2.20 -0.36 2.14", "B 2.28 -2.25 0.30", "B 0.43 -2.21 2.32", "B -3.25 -0.39 0.34", "B 0.40 3.26 0.35", "N 1.28 0.52 3.04", "B 0.40 -0.40 -3.31", "N 3.10 0.52 1.22", "N -0.51 -1.29 3.08", "N -0.49 -3.11 1.25", "N 3.12 -1.30 -0.59", "N 1.34 -3.16 -0.61", "N -2.32 -1.30 -2.39", "N -2.39 2.40 1.27", "N 1.32 2.39 -2.44", "B -3.23 1.45 -1.48", "B -1.42 3.25 -1.48", "B -1.42 1.45 -3.31", "N -2.38 0.52 3.10", "N -0.52 2.38 3.10", "N 3.14 2.37 -0.58", "N 3.14 0.52 -2.42", "B 0.39 -0.37 3.98", "N -2.41 -3.18 -0.59", "N -0.51 -3.17 -2.45", "N -2.31 2.33 -2.37", "B 4.02 -0.39 0.32", "B 0.43 -4.07 0.30", "B -3.26 1.44 2.17", "B -1.43 3.27 2.17", "B -3.26 -2.21 -1.49", "B 2.22 3.27 -1.48", "B -1.41 -2.21 -3.31", "B 2.22 1.43 -3.31", "N -4.13 0.52 1.24", "N -0.51 4.14 1.24", "N -4.13 -1.29 -0.57", "N 1.30 4.14 -0.57", "N -0.51 -1.30 -4.19", "N 1.30 0.52 -4.19", "B 2.20 3.23 2.15", "B -1.44 1.44 3.98", "B -3.26 -2.21 2.15"]}, "warnings_in_any_run_including_those_set_aside": {"cutoff_below_recommended": "The cutoff of 420 eV is below the recommended 500 eV.", "changed_orbitals": "An atom's p, d or f electrons moved to other orbitals or atoms between two SCF runs.", "neb_end_point": "The last end point is at least 0.085 eV higher than another geometry on the same side of the energy maximum, so the barrier from this end point is underestimated.", "neb_electronic_states": "The barrier may be based on energies from two different electronic states.", "lost_moment": "An atom or the cell lost its initial magnetic moment."}, "run_times": ["a first look at one charge, with several r²SCAN relaxations side by side, in our DFT code (129 atoms): 268 s on 16 vCPUs (AMD EPYC).", "a stretch of the search, which is many r²SCAN relaxations and elastic bands, in our DFT code, 4 runs (129 to 433 atoms): 1,083 to 6,317 s each on 16 vCPUs (AMD EPYC).", "r²SCAN single point, in our DFT code, 2 runs (129 atoms): 17 to 23 s each on 16 vCPUs (AMD EPYC).", "r²SCAN single point, at the higher cutoff and on the finer mesh, in our DFT code, 3 runs (433 atoms): 55 to 246 s each on 16 vCPUs (AMD EPYC, Intel Xeon).", "relaxations in r²SCAN and then in HSE06, in our DFT code, 2 runs (129 atoms): 66 to 74 s each on 16 vCPUs (AMD EPYC).", "elastic bands in r²SCAN and then in HSE06, with their ends' relaxations, in our DFT code (129 atoms): 736 s on 16 vCPUs (AMD EPYC).", "HSE06 single point, in our DFT code (129 atoms): 31 s on 16 vCPUs (AMD EPYC).", "r²SCAN single points that test a closed shell against spin-polarised states, in our DFT code (433 atoms): 337 s on 16 vCPUs (AMD EPYC).", "r²SCAN and HSE06 single points that test a closed shell against spin-polarised states, in our DFT code, 2 runs (129 atoms): 258 to 344 s each on 16 vCPUs (AMD EPYC)."]}